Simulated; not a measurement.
{"formula": "C26H32N4O8Zn", "space_group": "P-1", "property": "relaxed structure and formation energy", "method": {"name": "r²SCAN+rVV10", "program": "dft", "known_error": "On molecular and organic crystals with hydrogen in our tests, none with a Hubbard U, it put 14 formation energies 0.1 eV per atom below their measured enthalpies, and made volumes 5% too small, on average. Its competing phases and elements may have used one too. Put on one zero, their energies agreed within 0.13 meV per atom in nine of ten, but about one magnetic run in fifty ended in another state."}, "notes": ["The hull is built from a list of measured and predicted phases of these elements, in the same method. Most of those were relaxed by a learned potential and then loosely by DFT, which in a few left the potential's cell as it was.", "The formation energy leaves out zero-point energy, which matters with so much hydrogen, and in our tests those of compounds rich in N–H bonds lay 0.06 to 0.19 eV per atom below their measured enthalpies.", "An organic compound can lie far above the hull and still keep, since its bonds change only over high barriers.", "The groups are judged by their atoms' distances, and leave out bonds to metals.", "A label such as N1 counts that element's sites, in the structure's order.", "The formation energy is relative to N₂ molecules, H₂ molecules, hcp Zn, graphite and O₂ molecules.", "Our list of phases has no other structure of this formula, so none was compared.", "The gap in r²SCAN+rVV10 is typically 20 to 30% too narrow, by our tests."], "structure": {"cell": {"a": 8.346, "b": 8.918, "c": 9.899, "alpha": 67.62, "beta": 64.34, "gamma": 77.55}, "sites": [["N", "2i", 0.1267, 0.1559, 0.0273], ["N", "2i", 0.2562, 0.9481, 0.8419], ["H", "2i", 0.0164, 0.3804, 0.9312], ["H", "2i", 0.1029, 0.3761, 0.0679], ["H", "2i", 0.093, 0.4817, 0.3025], ["H", "2i", 0.1484, 0.8007, 0.7117], ["H", "2i", 0.1405, 0.085, 0.1318], ["H", "2i", 0.1417, 0.0734, 0.3505], ["H", "2i", 0.2114, 0.6004, 0.8026], ["H", "2i", 0.2646, 0.0114, 0.7287], ["H", "2i", 0.285, 0.2619, 0.7899], ["H", "2i", 0.2832, 0.7065, 0.9773], ["H", "2i", 0.349, 0.7527, 0.4164], ["H", "2i", 0.3938, 0.2283, 0.9187], ["H", "2i", 0.4266, 0.7536, 0.7744], ["H", "2i", 0.391, 0.9265, 0.9834], ["H", "2i", 0.4668, 0.2355, 0.5158], ["H", "2i", 0.5134, 0.0231, 0.7796], ["Zn", "1a", 0, 0, 0], ["C", "2i", 0.0275, 0.3088, 0.0445], ["C", "2i", 0.1271, 0.7899, 0.2813], ["C", "2i", 0.1578, 0.7168, 0.8229], ["C", "2i", 0.1863, 0.4847, 0.3505], ["C", "2i", 0.2164, 0.6319, 0.3517], ["C", "2i", 0.2448, 0.1802, 0.4238], ["C", "2i", 0.2739, 0.3427, 0.4156], ["C", "2i", 0.2916, 0.7749, 0.8565], ["C", "2i", 0.3025, 0.1765, 0.8971], ["C", "2i", 0.3348, 0.6357, 0.4149], ["C", "2i", 0.3795, 0.0125, 0.8738], ["C", "2i", 0.3973, 0.3491, 0.4731], ["C", "2i", 0.4325, 0.496, 0.4718], ["O", "2i", 0.0449, 0.7894, 0.2008], ["O", "2i", 0.1469, 0.9134, 0.3042], ["O", "2i", 0.1521, 0.186, 0.3418], ["O", "2i", 0.3039, 0.0532, 0.4968]], "relaxed_in": "r²SCAN+rVV10", "before_relaxation": {"source": "a measured one from the Crystallography Open Database", "space_group": "P-1", "cell": {"a": 8.485, "b": 8.902, "c": 10.152, "alpha": 68.87, "beta": 65.75, "gamma": 77.4}, "sites": [["N", "2i", 0.128, 0.1532, 0.0268], ["N", "2i", 0.2422, 0.9498, 0.8431], ["H", "2i", 0.0104, 0.372, 0.9576], ["H", "2i", 0.0976, 0.3627, 0.07], ["H", "2i", 0.1157, 0.4756, 0.3089], ["H", "2i", 0.1252, 0.8004, 0.7314], ["H", "2i", 0.152, 0.084, 0.116], ["H", "2i", 0.1563, 0.0869, 0.3477], ["H", "2i", 0.1901, 0.6207, 0.7959], ["H", "2i", 0.242, 0.005, 0.755], ["H", "2i", 0.2775, 0.2532, 0.8093], ["H", "2i", 0.2849, 0.7129, 0.9467], ["H", "2i", 0.3562, 0.7334, 0.4129], ["H", "2i", 0.3741, 0.2154, 0.9222], ["H", "2i", 0.3938, 0.7645, 0.7719], ["H", "2i", 0.3952, 0.9377, 0.956], ["H", "2i", 0.4556, 0.2529, 0.5166], ["H", "2i", 0.4764, 0.0275, 0.7813], ["Zn", "1a", 0, 0, 0], ["C", "2i", 0.0295, 0.305, 0.0499], ["C", "2i", 0.1368, 0.7861, 0.2761], ["C", "2i", 0.1443, 0.7214, 0.8199], ["C", "2i", 0.1922, 0.4805, 0.3514], ["C", "2i", 0.223, 0.6285, 0.3499], ["C", "2i", 0.2495, 0.1759, 0.4259], ["C", "2i", 0.2773, 0.3401, 0.4172], ["C", "2i", 0.2808, 0.7784, 0.8482], ["C", "2i", 0.2944, 0.175, 0.899], ["C", "2i", 0.3398, 0.6341, 0.4115], ["C", "2i", 0.3694, 0.0134, 0.8694], ["C", "2i", 0.3979, 0.3479, 0.475], ["C", "2i", 0.4333, 0.4954, 0.4715], ["O", "2i", 0.0577, 0.782, 0.1977], ["O", "2i", 0.1577, 0.9106, 0.2944], ["O", "2i", 0.1643, 0.1795, 0.3417], ["O", "2i", 0.3035, 0.0518, 0.5]]}}, "values": {"formation_energy_eV_per_atom": -0.337, "energy_above_hull_meV_per_atom": 139, "cohesive_energy_eV_per_atom": 4.83, "band_gap_eV": 2.17, "gap_is_direct": false, "least_direct_gap_eV": 2.23, "density_g_per_cm3": 1.61, "volume_Å3_per_atom": 8.63, "magnetic_order": "none", "covalent_groups_of_non_metals_per_formula_unit": {"C10H24N4": 1, "C16H8O8": 1}, "dimensions_of_bonding": 1, "is_polar": false, "nearest_neighbours_Å": {"H–O": 0.99, "N–H": 1.02, "H–C": 1.08, "C–O": 1.22, "C–C": 1.39, "N–Zn": 2.07}, "neighbours": {"N1 and N2": "1 H at 1.02 to 1.03 Å, 2 C at 1.46 to 1.47 Å (C–N–C 114°) and 1 Zn at 2.07 to 2.11 Å", "H1, H2, H3, H4, H7, H9, H10, H11, H12, H13, H14, H15 and H16": "1 C at 1.08 to 1.10 Å", "H5": "1 N at 1.03 Å, facing 1 O at 1.82 Å (N–H···O 163°)", "H6": "1 O at 0.99 Å, facing 1 O at 1.64 Å (O–H···O 162°)", "H8": "1 N at 1.02 Å, facing 1 O at 2.06 Å (N–H···O 159°)", "Zn": "4 N (2 at 2.07 and 2 at 2.11 Å) and 2 O at 2.26 Å [ZnN₄O₂ octahedron, angles 85 to 95°]", "C1, C8, C9 and C11": "2 H at 1.09 to 1.10 Å (108° apart), 1 N at 1.46 to 1.47 Å and 1 C at 1.53 Å (N–C–C 109 to 113°)", "C2 and C6": "2 O at 1.22 to 1.33 Å (123 to 125° apart) and 1 C at 1.49 to 1.51 Å", "C3": "2 H at 1.09 and 1.10 Å (106° apart) and 2 C at 1.53 Å (C–C–C 115°)", "C4, C10 and C12": "1 H at 1.08 Å and 2 C at 1.39 to 1.40 Å (C–C–C 119 to 122°)", "C5, C7 and C13": "3 C at 1.39 to 1.51 Å", "O1": "1 C at 1.26 Å and 1 Zn at 2.26 Å (C–O–Zn 127°)", "O2 and O4": "1 C at 1.22 to 1.26 Å", "O3": "1 H at 0.99 Å and 1 C at 1.33 Å"}, "lowest_mixture_of_other_formulas": [{"formula": "NH3·H2O", "space_group": "Pbca", "share_of_atoms": 0.394, "formation_energy_eV_per_atom": -0.675}, {"formula": "C", "share_of_atoms": 0.345}, {"formula": "H2O", "space_group": "R-3", "share_of_atoms": 0.127, "formation_energy_eV_per_atom": -1.067, "structure_is_from": "the Materials Project"}, {"formula": "CH4", "space_group": "I-43m", "share_of_atoms": 0.106, "formation_energy_eV_per_atom": -0.258, "structure_is_from": "the Materials Project"}, {"formula": "ZnO", "space_group": "P6_3mc", "share_of_atoms": 0.028, "formation_energy_eV_per_atom": -1.665, "structure_is_from": "the Materials Project"}], "energy_above_that_mixture_meV_per_atom": 139}, "measured": ["Measured at 298 K: a = 8.485 Å, b = 8.902 Å, c = 10.152 Å, α = 68.87°, β = 65.75° and γ = 77.40° (Dissem et al., Journal of Molecular Structure, 2022; COD 1565987). The relaxed volume is 5.7% smaller. In the measured cell, the relaxed fractional coordinates put every atom but H within 0.14 Å of its measured place, and every H within 0.31 Å. A measured place of H is often rough, above all where it was found with X-rays, which hardly see H and put it too near the atom that it is bonded to."], "notes_on_the_results": {"notes": ["DFT reaches this structure both by itself and after a learned potential has taken the relaxation's first steps. No distortion of lower symmetry was looked for, except any that an order of spins or orbitals brings, so the crystal may be unstable against one.", "Its volume ends 6% smaller than in the measured structure from which it began. The calculation leaves out thermal and zero-point expansion.", "The strongest bonds, judged by their lengths, form chains, and the shortest contact between those is H–O at 1.64 Å. Between atoms other than H it is O–O at 2.61 Å.", "No moments survive from a start with parallel spins.", "The band gap is indirect, from the zone-boundary point k = (0.5, 0, 0.5) to the zone-boundary point k = (0.5, 0.5, 0.5). The least direct gap lies at the zone-boundary point k = (0.5, 0.5, 0.5). Here k is in the reciprocal axes of the conventional cell."]}, "run_times": {"relaxation_and_ground_state": ["The learned potential PET-MAD, first guess at the structure, which DFT may not use (71 atoms): 52 s on 4 vCPUs (AMD EPYC).", "r²SCAN+rVV10 single point, 2 runs (71 atoms, 18 k-points, spin-polarised): 20 to 21 s each on 16 vCPUs (AMD EPYC).", "r²SCAN+rVV10 relaxation, 5 runs (71 atoms): from 15 s (18 k-points, 2 steps) to 44 s (18 k-points, 12 steps) on 16 vCPUs (AMD EPYC), summing to 2.3 min.", "r²SCAN+rVV10 single point with band energies, 3 runs (71 atoms, 18 k-points): from 12 s (bands at 15 k-points) to 34 s (bands at 98 k-points) on 16 vCPUs (AMD EPYC), summing to 68 s.", "Together these used 70 vCPU-minutes."]}}